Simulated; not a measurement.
{"formula": "AuP10", "space_group": "P-1", "property": "Mössbauer parameters", "of": {"nucleus": "197Au"}, "method": {"name": "r²SCAN+rVV10", "program": "dft", "known_error": "Those of linear gold(I) were 11 to 38% too small, and those of square-planar gold(III) up to 1.9 mm/s off, most of all where the measured one is near zero."}, "notes": ["Spin–orbit coupling is left out, which can move the gradients at and beside Au. In our tests it moved some heavy elements' by next to nothing, and Bi's in Bi₂Se₃ by over half."], "caution": "The crystal's structure or ground state is in some doubt; see the notes after the results.", "values": {"sites": {"Au1": {"isomer_shift_mm_per_s": null, "quadrupole_splitting_mm_per_s": -0.79, "Vzz_1e21_V_per_m2": -7.3, "asymmetry": 0.32, "Vzz_axis": "at 68° to its shortest bond (to P)"}, "Au2": {"isomer_shift_mm_per_s": null, "quadrupole_splitting_mm_per_s": 1.14, "Vzz_1e21_V_per_m2": 10.0, "asymmetry": 0.64, "Vzz_axis": "at 89° to its shortest bond (to P)"}}}, "structure": {"cell": {"a": 7.367, "b": 11.62, "c": 11.958, "alpha": 67.71, "beta": 83.21, "gamma": 83.88}, "sites": [["Au", "2i", 0.2291, 0.1264, 0.464], ["Au", "2i", 0.2248, 0.8258, 0.7619], ["P", "2i", 0.0625, 0.3158, 0.9173], ["P", "2i", 0.0618, 0.5446, 0.6893], ["P", "2i", 0.0722, 0.826, 0.4589], ["P", "2i", 0.0794, 0.0985, 0.1936], ["P", "2i", 0.1699, 0.8941, 0.2609], ["P", "2i", 0.1791, 0.1242, 0.0029], ["P", "2i", 0.1741, 0.6268, 0.4992], ["P", "2i", 0.1892, 0.3532, 0.7316], ["P", "2i", 0.2276, 0.4325, 0.9754], ["P", "2i", 0.2387, 0.6039, 0.7945], ["P", "2i", 0.2538, 0.2062, 0.2442], ["P", "2i", 0.2525, 0.9002, 0.54], ["P", "2i", 0.4717, 0.9033, 0.2648], ["P", "2i", 0.4878, 0.4296, 0.2936], ["P", "2i", 0.4744, 0.635, 0.5117], ["P", "2i", 0.4813, 0.1442, 0.0066], ["P", "2i", 0.4955, 0.6538, 0.0604], ["P", "2i", 0.4956, 0.1631, 0.5364], ["P", "2i", 0.4983, 0.8901, 0.8001], ["P", "2i", 0.4938, 0.3712, 0.7486]], "relaxed_in": "r²SCAN+rVV10", "starting_structure": "a guess, made by putting other elements into another crystal's structure, and relaxing or resizing it with learned potentials"}, "ground_state": {"method": "r²SCAN+rVV10", "program": "dft", "energy_above_hull_meV_per_atom": 8, "magnetic_order": "none"}, "notes_on_the_results": {"notes": ["The parameters are for atoms at rest. Velocities are for the γ ray of 77.3 keV. The splitting has the sign of eQVzz, for the ground level's tabulated quadrupole moment Q of +547 mb (Stone, IAEA, INDC(NDS)-0833, 2021). A site's number counts its element's sites in the structure's order.", "At Au1 the isomer shift comes out as +1.18 mm/s.", "At Au2 the isomer shift comes out as +0.84 mm/s.", "By Löwdin's projections in the DFT code, Au1's d orbitals hold 9.62 electrons, and dxy + dx²−y² − (dxz + dyz)/2 − dz² is −0.01, with z along the axis of Vzz; Au2's d orbitals hold 9.63 electrons, and dxy + dx²−y² − (dxz + dyz)/2 − dz² is −0.02, with z along the axis of Vzz. These counts move charge from anions to cations, so they compare only between sites with like neighbours, and to about 0.03 electron. A positive imbalance makes Vzz more positive, but uneven p orbitals, which aren't counted, often outweigh it.", "The isomer shift is against a source in Pt, from the density at the nucleus by a straight line that is fitted to the measured shifts of 12 sites. It misses those by nearly a fifth of their range, so the shift isn't given as a value.", "The remaining notes are on the crystal's structure and ground state.", "At its size, the gap in r²SCAN+rVV10 is typically 20 to 40% too narrow, by our tests, and can be under half the real one."]}, "run_times": {"this_property": ["r²SCAN+rVV10 single point with electric field gradients (44 atoms, 45 k-points): 40 s on 4 vCPUs (Intel Xeon).", "r²SCAN+rVV10 single point (44 atoms, 45 k-points): 51 s on 16 vCPUs (AMD EPYC).", "Together these used 16 vCPU-minutes."]}}